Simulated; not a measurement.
{"material": "amorphous SiO₂/largely crystalline HfO₂ with an oxide layer of 75% Ta and 25% Sr", "family": "dipole layers between amorphous silica and largely crystalline hafnia", "design": {"dopant": "Ta", "codopant": "Sr", "share": 25}, "added_cations_1e14_per_cm2": {"Sr": 1.81, "Ta": 5.44}, "method": "Learned potentials made this structure. NEP89 quenched the two films, and PET-MAD relaxed them, and then, with every mass set to 25 u, melted the middle of the stack at 5000 K, held it at 3200 K for 4.5 ps, cooled it to 1400 K in 9 ps and then to 100 K, and relaxed it. r²SCAN at 500 eV (PAW, Γ point, dipole correction) then relaxed it for up to 12 steps, towards 0.12 eV/Å. Atoms tagged 0 stayed where the potentials put them, and those tagged 2 moved as one body. The undoped stacks' and crystalline oxides' values were calculated beforehand in the DFT code, with the same PAW files. A threshold shift is the vacuum step of a blank, which is the same stack with a layer of HfO₂, less this stack's.", "check_against_measurements": "This method missed its check: for six elements, differences between mean shifts were 0.32 V off, where 0.25 was allowed and predicting no change gives 0.44. That supports a large change's direction, and not its size. The other quantities are unchecked. Measured with Sr alone, in other stacks: the most negative of five caps of unknown dose (Kirsch et al., Applied Physics Letters, 2008), whose shifts were 0.25 to 0.6 V in size (Sivasubramani et al., VLSI Symposium 2007).", "limits": "There is no silicon channel, gate metal or fixed charge, and the layer was put at the interface by hand. The potentials have no explicit long-range electrostatics. PET-MAD's energies favour large dipoles more than r²SCAN's do, so it probably exaggerates differences between layers. The slab's free faces can set its gap. The melt's height is fixed by an assumed volume for each oxide, which the added thickness mostly repeats.", "note": "This is one small glass. Its step scatters from glass to glass by 0.6 to 1.2 V, depending on the layer, so only the mean of many is a prediction. A state's shares are as the DFT code divides it among the atoms, and another division would give other shares.", "zero_of_the_shifts": "The blank only adds HfO₂ to HfO₂, which should shift nothing, yet its vacuum step lies 0.26 ± 0.05 V from that of the stack with no layer, for an unknown cause. So the zero of these shifts is unsure by about that much, and those from the blank were mostly more negative than the measured ones.", "threshold_shift_of_all_cells_V": {"mean": -0.465, "standard_error": 0.065, "cells": 127, "mean_from_the_stack_with_no_layer": -0.205}, "r2SCAN": {"vacuum_step_hafnia_less_silica_eV": -0.841, "slab_gap_eV": 3.774, "highest_filled_state_shares": {"O": 0.95, "Si": 0.0, "Hf": 0.05, "Ta": 0.0, "Sr": 0.0}, "lowest_empty_state_shares": {"O": 0.35, "Si": 0.0, "Hf": 0.04, "Ta": 0.6, "Sr": 0.01}, "threshold_shift_V": -0.834, "largest_force_left_eV_per_angstrom": 0.092, "dopants": {"Sr": {"effective_coordination_number": 5.14, "oxygen_bond_angstrom": 2.567, "share_of_its_oxygens_on_Si": 0.5, "share_of_its_oxygens_on_Hf": 0.1}, "Ta": {"effective_coordination_number": 5.23, "oxygen_bond_angstrom": 1.959, "share_of_its_oxygens_on_Si": 0.21, "share_of_its_oxygens_on_Hf": 0.64}}, "Si_O_Si_bridges": 44, "oxygens_on_one_Si": 8, "O_O_bonds": 0}, "structure_from_the_learned_potentials": {"cell_angstrom": [10.5, 10.5, 30.0], "elements": "O O O Si O O O Si Si Si O O O O Si O O O O O O O O O O Si Si O O O Si Si O Si O O Si O O O Si Si Si O Si O O Si O O O O O O O O Si O Si O O Si Si O Si O Si Si O Si O O O Hf O O Hf O O Hf O O O Hf O O Hf Hf Hf O O Hf Hf O O O Hf Hf O O O O O O O Hf O Hf Hf Hf O O O O O O O Hf O O Hf O O Hf O Hf O O O Hf Hf O Hf O O O O O O O O Hf Hf O O O O O Ta O Ta O Ta Sr O Ta O O Ta O Sr O O O O Ta O O O", "tags": "1001110110101101100000101001101011100010000010100111001000101100001101112212211111121222211122112122221221111212122211112211211111112121122221211111111111111111111111111", "positions_angstrom": [[7.251, 9.132, 12.388], [8.244, 7.063, 5.391], [1.873, 1.411, 7.21], [2.135, 1.07, 13.552], [3.057, 3.834, 10.564], [2.356, 6.265, 10.409], [1.326, 9.439, 7.48], [7.184, 6.157, 10.996], [9.608, 2.712, 9.789], [7.905, 9.722, 8.687], [8.352, 2.637, 16.853], [9.821, 8.393, 6.67], [5.956, 7.238, 11.147], [2.737, 0.591, 12.127], [4.308, 3.884, 6.6], [9.372, 5.868, 20.459], [5.569, 3.087, 10.386], [9.495, 9.501, 9.016], [7.973, 9.884, 5.476], [5.726, 4.216, 5.876], [7.394, 2.097, 5.744], [3.8, 10.243, 7.705], [9.895, 8.464, 12.951], [7.485, 3.846, 7.793], [7.352, 5.939, 9.417], [7.238, 3.66, 6.18], [0.405, 1.994, 6.96], [0.101, 2.394, 11.025], [2.152, 7.654, 15.122], [1.698, 5.361, 7.946], [3.02, 9.604, 11.512], [2.68, 9.256, 8.327], [4.344, 9.147, 15.88], [8.338, 7.997, 12.889], [8.088, 2.356, 10.333], [7.784, 0.582, 7.806], [1.443, 4.853, 6.416], [3.001, 4.612, 5.905], [9.38, 3.195, 13.239], [8.394, 4.509, 5.402], [8.338, 4.94, 8.651], [3.43, 1.327, 7.6], [1.965, 6.646, 8.886], [0.536, 7.417, 8.943], [6.17, 8.886, 11.199], [4.382, 4.26, 8.204], [9.462, 4.322, 9.622], [0.031, 8.687, 8.072], [7.431, 8.528, 7.648], [0.986, 4.65, 12.051], [2.523, 9.561, 9.956], [2.33, 8.598, 12.606], [0.649, 3.451, 6.323], [0.347, 5.81, 5.613], [6.843, 9.612, 9.908], [4.195, 2.248, 6.513], [9.213, 5.822, 5.928], [9.158, 5.789, 7.555], [6.927, 3.111, 11.213], [9.852, 1.128, 6.08], [3.535, 5.3, 12.711], [0.314, 3.223, 12.427], [8.248, 0.815, 6.252], [3.086, 7.684, 8.267], [8.273, 8.459, 6.233], [10.147, 2.132, 8.355], [2.514, 5.054, 11.514], [4.208, 3.354, 9.565], [3.798, 1.894, 9.072], [7.967, 2.672, 13.895], [8.428, 6.869, 11.718], [4.669, 9.386, 11.564], [9.253, 1.115, 22.333], [5.33, 9.952, 23.034], [3.584, 4.778, 18.685], [4.056, 2.809, 24.231], [5.529, 6.272, 22.721], [4.747, 6.352, 20.515], [9.568, 8.014, 21.857], [2.503, 4.212, 20.502], [1.454, 2.531, 21.055], [1.031, 1.104, 18.551], [6.701, 0.924, 18.449], [2.949, 7.835, 23.978], [3.467, 5.083, 15.772], [1.161, 4.485, 22.538], [5.423, 2.739, 22.691], [7.883, 1.072, 23.869], [0.492, 6.481, 22.521], [5.604, 1.236, 16.265], [5.919, 9.641, 20.995], [7.418, 0.801, 20.286], [2.709, 4.488, 23.84], [3.51, 9.79, 24.426], [9.007, 3.831, 22.038], [7.208, 7.033, 21.738], [0.091, 2.683, 22.798], [0.232, 6.07, 18.954], [6.128, 8.221, 23.523], [6.978, 6.06, 24.218], [3.915, 4.392, 22.195], [6.444, 4.458, 22.314], [9.094, 4.448, 18.31], [8.843, 9.593, 23.831], [1.255, 8.43, 23.068], [8.335, 7.55, 16.218], [7.04, 5.579, 19.541], [2.407, 0.91, 20.034], [8.13, 4.061, 20.207], [8.104, 7.694, 23.392], [0.575, 10.217, 20.489], [9.252, 2.742, 24.351], [6.062, 3.987, 17.686], [1.578, 2.818, 24.403], [1.68, 6.244, 24.282], [1.233, 0.826, 22.863], [3.055, 9.596, 20.357], [7.968, 7.507, 19.949], [3.706, 2.533, 19.932], [1.487, 6.115, 17.234], [10.34, 9.922, 22.269], [3.983, 7.862, 22.319], [3.834, 7.548, 18.156], [5.094, 2.333, 18.453], [6.267, 0.129, 24.609], [10.152, 2.548, 17.946], [8.598, 9.635, 19.855], [2.041, 9.814, 16.831], [9.165, 7.486, 18.234], [4.547, 8.363, 20.211], [10.348, 9.81, 18.687], [3.29, 1.186, 14.68], [8.015, 4.386, 23.716], [1.057, 8.144, 18.548], [6.546, 1.011, 22.304], [8.909, 2.171, 19.723], [6.231, 7.892, 19.0], [6.777, 2.825, 24.199], [9.408, 6.118, 23.728], [3.933, 1.013, 22.355], [4.134, 6.1, 24.24], [5.366, 5.954, 18.529], [2.808, 1.208, 24.002], [6.386, 2.694, 20.331], [3.971, 0.503, 18.33], [1.086, 4.109, 18.92], [6.861, 2.408, 12.684], [7.484, 9.411, 16.398], [0.806, 8.698, 14.185], [1.023, 0.044, 14.151], [7.788, 4.521, 16.649], [6.741, 6.241, 16.806], [2.338, 7.906, 17.101], [4.623, 3.362, 14.574], [1.438, 2.497, 13.343], [7.52, 0.739, 16.526], [7.072, 4.685, 11.645], [7.235, 3.812, 14.848], [2.445, 4.255, 17.076], [10.158, 8.44, 15.62], [4.187, 7.275, 13.872], [9.09, 5.637, 15.978], [9.338, 0.527, 17.423], [3.569, 2.663, 17.0], [1.488, 6.135, 20.608], [3.769, 0.266, 16.426], [0.89, 3.281, 16.513], [7.768, 7.466, 14.281], [8.019, 1.268, 14.708]]}, "structure_after_r2SCAN": {"cell_angstrom": [10.5, 10.5, 30.0], "elements": "O O O Si O O O Si Si Si O O O O Si O O O O O O O O O O Si Si O O O Si Si O Si O O Si O O O Si Si Si O Si O O Si O O O O O O O O Si O Si O O Si Si O Si O Si Si O Si O O O Hf O O Hf O O Hf O O O Hf O O Hf Hf Hf O O Hf Hf O O O Hf Hf O O O O O O O Hf O Hf Hf Hf O O O O O O O Hf O O Hf O O Hf O Hf O O O Hf Hf O Hf O O O O O O O O Hf Hf O O O O O Ta O Ta O Ta Sr O Ta O O Ta O Sr O O O O Ta O O O", "tags": "1001110110101101100000101001101011100010000010100111001000101100001101112212211111121222211122112122221221111212122211112211211111112121122221211111111111111111111111111", "positions_angstrom": [[7.446, 9.231, 12.281], [8.244, 7.063, 5.391], [1.873, 1.411, 7.21], [2.336, 1.19, 13.493], [3.126, 3.846, 10.565], [2.436, 6.298, 10.379], [1.326, 9.439, 7.48], [7.275, 6.209, 10.988], [9.667, 2.742, 9.784], [7.905, 9.722, 8.687], [8.878, 2.862, 16.583], [9.821, 8.393, 6.67], [6.056, 7.29, 11.212], [2.912, 0.682, 12.065], [4.308, 3.884, 6.6], [9.948, 6.128, 20.257], [5.633, 3.09, 10.357], [9.495, 9.501, 9.016], [7.973, 9.884, 5.476], [5.726, 4.216, 5.876], [7.394, 2.097, 5.744], [3.8, 10.243, 7.705], [10.101, 8.573, 12.793], [7.485, 3.846, 7.793], [7.356, 5.957, 9.404], [7.238, 3.66, 6.18], [0.405, 1.994, 6.96], [0.241, 2.46, 10.952], [2.467, 7.912, 15.01], [1.698, 5.361, 7.946], [3.159, 9.691, 11.454], [2.68, 9.256, 8.327], [4.478, 9.302, 15.919], [8.55, 8.1, 12.77], [8.161, 2.372, 10.341], [7.784, 0.582, 7.806], [1.443, 4.853, 6.416], [3.001, 4.612, 5.905], [9.517, 3.336, 13.083], [8.394, 4.509, 5.402], [8.338, 4.94, 8.651], [3.43, 1.327, 7.6], [1.965, 6.646, 8.886], [0.536, 7.417, 8.943], [6.276, 8.941, 11.203], [4.382, 4.26, 8.204], [9.476, 4.347, 9.617], [0.031, 8.687, 8.072], [7.431, 8.528, 7.648], [1.104, 4.748, 12.01], [2.584, 9.614, 9.936], [2.49, 8.647, 12.495], [0.649, 3.451, 6.323], [0.347, 5.81, 5.613], [6.832, 9.651, 9.866], [4.195, 2.248, 6.513], [9.213, 5.822, 5.928], [9.158, 5.789, 7.555], [6.994, 3.15, 11.183], [9.852, 1.128, 6.08], [3.692, 5.355, 12.628], [0.466, 3.304, 12.342], [8.248, 0.815, 6.252], [3.086, 7.684, 8.267], [8.273, 8.459, 6.233], [10.147, 2.132, 8.355], [2.626, 5.104, 11.477], [4.251, 3.344, 9.558], [3.798, 1.894, 9.072], [8.161, 2.778, 13.782], [8.558, 6.926, 11.624], [4.794, 9.469, 11.546], [9.829, 1.402, 22.074], [5.905, 10.238, 22.774], [4.148, 4.987, 18.478], [4.632, 3.096, 23.972], [6.104, 6.559, 22.462], [5.34, 6.616, 20.312], [10.136, 8.312, 21.593], [3.026, 4.514, 20.291], [1.979, 2.838, 20.835], [1.624, 1.524, 18.372], [7.204, 1.226, 18.221], [3.525, 8.121, 23.718], [4.007, 5.328, 15.534], [1.737, 4.772, 22.279], [5.998, 3.026, 22.432], [8.459, 1.359, 23.61], [1.067, 6.768, 22.262], [6.007, 1.244, 16.001], [6.509, 9.921, 20.727], [8.013, 1.033, 20.051], [3.285, 4.775, 23.581], [4.086, 10.076, 24.167], [9.572, 4.094, 21.784], [7.781, 7.322, 21.48], [0.666, 2.97, 22.539], [0.736, 6.325, 18.707], [6.704, 8.507, 23.263], [7.553, 6.346, 23.959], [4.491, 4.679, 21.936], [7.019, 4.744, 22.055], [9.62, 4.699, 18.052], [9.419, 9.88, 23.572], [1.83, 8.717, 22.809], [8.683, 7.723, 16.083], [7.607, 5.851, 19.301], [2.972, 1.196, 19.928], [8.673, 4.343, 19.973], [8.68, 7.981, 23.133], [1.144, 10.523, 20.225], [9.828, 3.029, 24.091], [6.592, 4.194, 17.551], [2.154, 3.105, 24.144], [2.255, 6.53, 24.023], [1.809, 1.113, 22.603], [3.618, 9.871, 20.186], [8.534, 7.827, 19.703], [4.249, 2.827, 19.811], [2.108, 6.365, 17.065], [10.916, 10.209, 22.01], [4.558, 8.149, 22.06], [4.321, 7.774, 18.068], [5.597, 2.639, 18.356], [6.842, 0.416, 24.349], [10.691, 2.849, 17.704], [9.18, 9.921, 19.539], [2.341, 10.11, 16.9], [9.596, 7.529, 17.969], [5.1, 8.628, 19.98], [11.113, 10.192, 18.336], [3.523, 1.361, 14.577], [8.591, 4.672, 23.457], [1.485, 8.327, 18.359], [7.122, 1.298, 22.045], [9.442, 2.455, 19.454], [6.782, 8.156, 18.745], [7.352, 3.111, 23.94], [9.983, 6.405, 23.469], [4.508, 1.3, 22.096], [4.71, 6.387, 23.981], [5.906, 6.202, 18.349], [3.384, 1.495, 23.742], [6.919, 2.952, 20.129], [4.444, 0.815, 18.207], [1.623, 4.368, 18.674], [6.955, 2.475, 12.665], [7.939, 9.61, 16.305], [1.052, 8.802, 14.02], [1.251, 0.144, 14.087], [8.239, 4.701, 16.43], [7.142, 6.413, 16.592], [2.872, 8.217, 16.947], [4.925, 3.493, 14.304], [1.585, 2.582, 13.256], [8.032, 0.921, 16.398], [7.132, 4.729, 11.62], [7.475, 3.937, 14.719], [2.973, 4.532, 16.874], [10.462, 8.594, 15.485], [4.442, 7.255, 13.822], [9.462, 5.82, 15.658], [9.895, 0.786, 17.159], [4.096, 2.891, 16.783], [2.058, 6.41, 20.364], [4.209, 0.592, 16.332], [1.444, 3.583, 16.255], [7.989, 7.616, 14.173], [8.361, 1.37, 14.536]]}, "run_times": ["melt and quench of 2 cells with the learned potential PET-MAD, 64 runs (169 atoms): 2,132 to 3,980 s each on 4 vCPUs (AMD EPYC, Intel Xeon).", "r²SCAN relaxation, 128 runs (169 atoms): 130 to 752 s each on 16 vCPUs (AMD EPYC, Intel Xeon).", "HSE06 single point, 4 runs (169 atoms): 419 to 652 s each on 16 vCPUs (AMD EPYC)."]}